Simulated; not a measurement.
{"formula": "HfTaFe4", "space_group": "F-43m", "property": "orbital make-up of the electronic states", "method": {"name": "r²SCAN, with Löwdin's projections of the states", "program": "our DFT code", "known_error": "In our tests on 61 crystals, our DFT code and VASP agreed within 0.05 eV on a centre and 1 point on a share nine times in ten, but another choice of orbitals often changes a share by 10 to 60% of itself, and typically moves a centre by 0.1 eV, or by 0.3 for an early metal's d and 0.7 for a metal's p."}, "notes": ["Our DFT code projects the states on free atoms' orbitals, made orthogonal by Löwdin's method, and our own script averages over energy, so counts and shares are approximate.", "A shell's centre is the mean energy of the middle 80% of its filled states, over all its element's atoms, and its marks are the means around their 10% and 90% points. Its count includes its share of the bonds, so a formally empty shell has one too.", "Energies are from the Fermi level, and states are counted down to −12 eV, or −17 for Hf 5d and Ta 5d. A shell may have gaps between its marks, so its centre is a mean and needn't be a level. Weight in a distant band can pull a mark far out, and the centre too.", "Densities of states are of both spins, and are converged to about 5%, except beside narrow peaks and in dips. Those at the Fermi level are averaged over about 0.1 eV, so beside a steep edge they take in its tail.", "The rest of the states lies in shells that aren't named, such as most elements' outer s, or in no orbital, as between the atoms. Most metals' empty p shells aren't projected on, so their neighbours' counts and shares take in part of that weight.", "These states are calculated without spin–orbit coupling, which would split Hf 5d and Ta 5d.", "The remaining notes are on the crystal's structure and ground state.", "r²SCAN puts the magnetic metals Cr, Fe and Co too low in energy beside many of their compounds, so one that has been made can seem unstable, most of all where that element is among its competing phases.", "r²SCAN can give a metal moments that are too large, or that the real one lacks, and can choose the wrong order."], "structure": {"cell": {"a": 6.938}, "sites": [["Hf", "4a", 0, 0, 0], ["Ta", "4c", 0.25, 0.25, 0.25], ["Fe", "16e", 0.6248, 0.6248, 0.6248]], "relaxed_in": "r²SCAN", "starting_structure": "a calculated one from the Alexandria database"}, "values": {"filled_shells": {"Hf 5d": {"electrons_per_atom": 3.2, "centre_eV": -2.71, "lower_mark_eV": -5.0, "upper_mark_eV": -0.9}, "Ta 5d": {"electrons_per_atom": 4.0, "centre_eV": -2.68, "lower_mark_eV": -4.8, "upper_mark_eV": -0.9}, "Fe 3d": {"electrons_per_atom": 6.7, "centre_eV": -2.71, "lower_mark_eV": -4.5, "upper_mark_eV": -1.1}}, "states_at_the_fermi_level_per_eV_per_atom": 0.57, "mean_states_per_eV_per_atom_in_ranges_from_the_fermi_level": {"−1.5 to 0 eV": 0.87, "−0.3 to 0 eV": 0.52, "0 to 0.3 eV": 0.69, "0 to 1.5 eV": 1.12}, "shares_at_the_fermi_level_percent": {"Fe 3d": 53, "Ta 5d": 23, "Hf 5d": 13, "the rest": 11}, "states_at_the_fermi_level_per_eV_per_atom_of_its_element": {"Hf 5d": 0.45, "Ta 5d": 0.78, "Fe 3d": 0.45}}, "ground_state": {"method": "r²SCAN", "program": "our DFT code", "energy_above_hull_meV_per_atom": 12, "magnetic_order": "ferrimagnetic"}, "notes_on_the_results": {"notes": ["Within 1.5 eV of the Fermi level the density of states, per eV and atom and averaged over about 0.1 eV, is highest (2.03) at the lower end of that range. Within 1.5 eV of the Fermi level it is lowest (0.36) at −0.75 eV."]}, "run_times": {"this_property": ["Our DFT code, r²SCAN single point with density of states (6 atoms, 9×9×9 k-mesh, 16×16×16 k-mesh for the density of states, spin-polarised): 76 s on 4 vCPUs (AMD EPYC)."]}}